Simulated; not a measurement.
{"formula": "LiTlPu2O8", "space_group": "Cmmm", "property": "refractive index and optical absorption", "method": {"name": "r²SCAN by independent particles, moved to HSE06's gap, without excitons, local fields, phonons or spin–orbit coupling", "program": "dft", "known_error": "We have no test on magnets, and in our tests on 54 other crystals with direct gaps over 1.2 eV, it missed the refractive index measured below the gap by 3% on average."}, "notes": ["Spin–orbit coupling, which is left out, splits a partly filled f shell, and may change the gap and this spectrum markedly.", "The onsets share the error of HSE06's gap. We have no test on such magnets, and in our tests on four magnetic dioxides of actinides HSE06 missed the measured gap by 0.3 eV on average.", "The remaining notes are on the crystal's structure and ground state.", "A partly filled 5f shell has several states in r²SCAN, and a calculation can end in one that is up to 0.1 eV per atom above the lowest, with another gap and another ranking of the magnetic orders.", "r²SCAN puts the filled 5f levels of plutonium too high and the empty ones too low, so the real gap may be much wider than r²SCAN's, as it was by 1.5 to 2 eV in our tests of three dioxides.", "r²SCAN can choose the wrong magnetic order, or give one to a crystal that really has none."], "caution": "Some of these results are doubtful; see the notes after them.", "structure": {"cell": {"a": 6.715, "b": 6.672, "c": 7.175}, "sites": [["Li", "2a", 0, 0, 0], ["Tl", "2d", 0, 0, 0.5], ["Pu", "4l", 0, 0.5, 0.2359], ["O", "4i", 0, 0.3081, 0], ["O", "4j", 0, 0.3056, 0.5], ["O", "8o", 0.2235, 0, 0.2365]], "relaxed_in": "r²SCAN", "starting_structure": "a calculated one from the Alexandria database"}, "values": {"refractive_index_at_long_wavelengths": 2.37, "electronic_permittivity": 5.62, "refractive_index_at_589_nm": 2.75, "refractive_index_at_589_nm_by_polarisation": {"along a": 2.42, "along b": 2.17, "along c": 3.48}, "birefringence_at_long_wavelengths": 0.61, "birefringence_at_589_nm": 1.313, "abbe_number": null, "onset_of_direct_absorption_at_1_per_μm_eV": 2.47, "onset_above_band_gap_eV": 0.08, "onset_of_direct_absorption_at_10_per_μm_eV": 2.47, "direct_absorption_at_589_nm_per_μm": 0, "efficiency_of_an_ideal_solar_cell_0.5_μm_thick_by_direct_absorption_percent": 12.7}, "ground_state": {"method": "r²SCAN", "program": "dft", "energy_above_hull_meV_per_atom": 69, "magnetic_order": "antiferromagnetic", "kind_of_order_is_decided_in_this_method": false}, "notes_on_the_results": {"notes": ["Every transition is moved up by 1.62 eV, which makes the least direct gap 2.47 eV, as in HSE06. The band gap in HSE06 is 2.39 eV, and without phonons nothing is absorbed between the two.", "The transition across r²SCAN's least direct gap is weak: its Kane energy 2|p|²/m is 0.16 eV, as a mean over polarisations (0.00 along a, 0.00 along b and 0.47 along c). No transition at that point up to 3.0 eV higher has a mean Kane energy of 1 eV. But absorption is strong just above that gap, so the transition across the least direct gap doesn't describe the edge.", "Some polarisation reaches 1 per μm at 2.47 eV, and at 3.04 eV all of them do, a spread of 0.58 eV. By axis, it is first reached at 2.48 eV along a, 2.47 eV along b and 2.47 eV along c.", "Up to 9 eV, the mean ε₂, smoothed by 0.1 eV, has peaks of 8.0 at 2.6 eV, 1.6 at 3.7 eV, 2.8 at 4.5 eV and 5.7 at 6.6 eV.", "The mean index rises by 0.2332 from 656 to 486 nm, for an Abbe number of 7.5, which doesn't count, since the crystal absorbs at or near those wavelengths.", "Sunlight (AM1.5G) offers 7.7 mA/cm² above the band gap of 2.39 eV, of which a film 500 nm thick on a mirror, with no reflection at its front, absorbs 6.6 by direct transitions. With only the radiative loss of a perfect absorber with that gap, a film's efficiency would be 12.7%. That is as uncertain as the absorption near the edge.", "The shift exceeds the gap that it corrects, so the strength of the absorption near the edge is uncertain. Where that absorption is strong, the index is uncertain too, even at long wavelengths. In a magnet one shift for all transitions is crude, and those within an ion's own shell, which colour many such crystals, are missing. Its magnetic order, with its orbitals, has less symmetry than the given structure, and so adds to any difference between polarisations. Domains, or warmth, would average that part out. With Tl and Pu, spin–orbit coupling could lower the edge by anything from almost nothing to about 1.2 eV, and no value from this spectrum is corrected for that. If p, d or f levels of Tl and Pu form a band edge, spin–orbit coupling mixes them, which can brighten a weak or forbidden transition, though not one that parity forbids, and can shrink the spread between polarisations. r²SCAN misplaces the f levels of Pu, so the transitions from or to them are unreliable.", "The order of its spins splits polarisations that the given structure makes alike, so the spread of the onsets is unsure, and the birefringence may owe something to that order.", "The remaining notes are on the crystal's structure and ground state.", "The ground state's moments on plutonium are the spins alone, without the orbital moments that spin–orbit coupling brings. The real moments on plutonium, and their order, may be quite different, or they may vanish.", "The magnetic order is undecided, since the lowest states are too close to rank with confidence.", "The gap depends on the order: in r²SCAN and on the same k-points, another state, with a net moment of 4.0 μB per formula unit, has a gap that is 0.10 eV narrower.", "In its magnetic order, a distortion strains the crystal by up to 1.0% and shifts atoms by up to 0.08 Å, which is averaged out in the structure that is given."]}, "run_times": {"this_property": ["HSE06 single point with band energies, 2 runs (24 atoms, 30 k-points, bands at 9 k-points, spin-polarised): 14 to 22 min each on 16 vCPUs (Intel Xeon).", "PBEsol+U single point, 2 runs (24 atoms, 12 k-points, spin-polarised): 7 to 18 s each on 4 vCPUs (AMD EPYC).", "PBEsol+U search for the lowest filling of the orbitals (24 atoms, 12 k-points, spin-polarised, light settings): 49 s on 4 vCPUs (AMD EPYC).", "r²SCAN single point with independent-particle optics, 2 runs (24 atoms, 120 k-points, spin-polarised): 56 s (1 k-point for the optics, 79 empty bands) and 13 min (118 empty bands, k·p interpolation between the k-points) on 16 vCPUs (Intel Xeon).", "Together these used 13 vCPU-hours."]}}